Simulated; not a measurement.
{"formula": "La3Ni", "space_group": "Pnma", "property": "vacancy", "of": {"defect": "Ni vacancy", "charge": 0}, "method": {"name": "r²SCAN supercell, relaxed in a fixed cell", "program": "dft", "known_error": "In 25 pure metals the vacancy's energy was 0.3 eV from the measured one on average and up to 1.1 eV off; no alloy or metallic compound was checked, and of magnetic compounds only two oxides, whose O vacancies were 0.3 and 0.9 eV too high."}, "notes": ["It is in a ferromagnetic supercell of 48 atoms that repeats every 9.8 Å.", "In the compound the chemical potential of Ni is at most its element's, and wherever it is lower, the vacancy costs less by as much."], "caution": "The crystal's structure or ground state is in some doubt; see the notes after the results.", "values": {"formation_energy_with_its_atom_put_in_its_element_eV": 0.91, "the_same_with_no_atom_moved_eV": 1.01, "element_as": "ferromagnetic fcc Ni (space group Fm-3m)", "change_of_net_moment_muB": 0.8}, "structure": {"cell": {"a": 7.104, "b": 10.273, "c": 6.686}, "sites": [["La", "4c", 0.0429, 0.25, 0.1433], ["La", "8d", 0.1615, 0.0695, 0.6754], ["Ni", "4c", 0.379, 0.25, 0.9331]], "relaxed_in": "r²SCAN", "starting_structure": "a calculated one from the Materials Project"}, "ground_state": {"method": "r²SCAN", "program": "dft", "energy_above_hull_meV_per_atom": 0, "magnetic_order": "ferromagnetic", "kind_of_order_is_decided_in_this_method": false}, "notes_on_the_results": {"notes": ["Relaxing moves the nearest atoms: 6 La by between 0.07 Å inwards and 0.10 Å outwards.", "A learned potential (PET-OMat) gave DFT its first guess, and found no other low minimum by pushing the atoms around this vacancy.", "The remaining notes are on the crystal's structure and ground state.", "The magnetic order is undecided, since the lowest states are too close to rank with confidence. DFT often gives a metal weak moments that the real one lacks, so this one's may not be real."]}, "run_times": {"this_property": ["The learned potential PET-OMat, relaxations of a supercell with a vacancy (47 atoms, 1 defect position): 24 s on 16 vCPUs (AMD EPYC).", "r²SCAN relaxation in a fixed cell, 2 runs (12 k-points, spin-polarised): 5.1 min (48 atoms, 4 steps) and 7.0 min (47 atoms, 5 steps) on 16 vCPUs (AMD EPYC).", "r²SCAN single point, 3 runs (spin-polarised): from 5.0 min (47 atoms, 12 k-points) to 24 min (47 atoms, 90 k-points) on 16 vCPUs (AMD EPYC), summing to 40 min.", "r²SCAN single point (16 atoms, 36 k-points, spin-polarised): 1.9 min on 4 vCPUs (AMD EPYC).", "Together these used 14 vCPU-hours.", "Its runs, timed or not, include those on the perfect crystal, but not any shared ones behind its element's energy."]}}